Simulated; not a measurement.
{"formula": "Na2Mo3Te3O16", "space_group": "C2", "property": "relaxed structure and formation energy", "method": {"name": "r²SCAN", "program": "dft", "known_error": "On oxides and halides in our tests, it missed measured formation enthalpies by 0.07 eV per atom and volumes by 1% on average. Its competing phases and elements may have used any of our builds. Put on one zero, their energies agreed within 0.13 meV per atom in nine of ten, but about one magnetic run in fifty ended in another state."}, "notes": ["The values with spin–orbit coupling rest on a further run, with no atom moved. All the others leave it out.", "The hull is built from a list of measured and predicted phases of these elements, in the same method. Most of those were relaxed by a learned potential and then loosely by DFT, which in a few left the potential's cell as it was.", "In our tests the cohesive energies of 22 transition metals missed by 0.4 eV per atom on average, and a compound carries its elements' errors in proportion.", "A label such as Na1 counts that element's sites, in the structure's order.", "The formation energy is relative to bcc Na, bcc Mo, trigonal Te and O₂ molecules.", "Our list of phases has no other structure of this formula, so none was compared.", "The gap in r²SCAN is typically 20 to 30% too narrow, by our tests."], "values": {"formation_energy_eV_per_atom": -1.746, "energy_above_hull_meV_per_atom": 9, "cohesive_energy_eV_per_atom": 4.72, "band_gap_eV": 2.8, "gap_is_direct": false, "least_direct_gap_eV": 2.87, "density_g_per_cm3": 4.78, "volume_Å3_per_atom": 14.07, "magnetic_order": "none", "formation_energy_with_spin_orbit_eV_per_atom": -1.739, "band_gap_with_spin_orbit_eV": 2.77, "least_direct_gap_with_spin_orbit_eV": 2.86, "dimensions_of_bonding": 3, "is_polar": true, "nearest_neighbours_Å": {"Mo–O": 1.72, "Te–O": 1.86, "Na–O": 2.33}, "neighbours": {"Na1": "6 O (2 at 2.33, 2 at 2.72 and 2 at 2.76 Å, the nearest two 113° apart) [2 more O at 3.16 Å]", "Na2": "6 O (2 at 2.36, 2 at 2.38 and 2 at 2.48 Å) [NaO₆ octahedron, angles 80 to 117°]", "Mo1": "6 O (2 at 1.73, 2 at 1.92 and 2 at 2.22 Å) [MoO₆ octahedron, uneven bonds, angles 72 to 105°]", "Mo2": "6 O (2 at 1.72 and 4 at 1.95 to 2.20 Å, the nearest two 99° apart) [MoO₆ octahedron, uneven bonds, angles 72 to 103°]", "Te1": "4 O (2 at 1.92 and 2 at 2.06 Å)", "Te2": "3 O (1 at 1.86, 1 at 1.90 and 1 at 1.91 Å) [TeO₃ trigonal pyramid]", "O1": "1 Te at 1.90 Å and 2 Mo at 2.20 and 2.22 Å", "O2": "1 Mo at 1.73 Å and 1 Na at 2.38 Å", "O3": "1 Mo at 1.72 Å and 1 Na at 2.72 Å", "O4": "2 Te at 1.91 and 2.06 Å (119° apart) and 1 Na at 2.33 Å", "O5": "1 Te at 1.92 Å and 1 Mo at 1.95 Å (Te–O–Mo 150°)", "O6": "1 Mo at 1.72 Å and 2 Na at 2.36 and 2.76 Å", "O7": "2 Mo at 1.92 and 1.98 Å (116° apart)", "O8": "1 Te at 1.86 Å, 1 Mo at 2.20 Å (Te–O–Mo 124°) and 1 Na at 2.48 Å"}, "shortest_distances_of_other_pairs_Å": {"Mo–Mo": 3.31, "Na–Mo": 3.52}, "lowest_mixture_of_other_formulas": [{"formula": "Na2Mo2O7", "space_group": "Cmce", "share_of_atoms": 0.458, "formation_energy_eV_per_atom": -2.205, "structure_is_from": "the Materials Project"}, {"formula": "MoTe2O7", "space_group": "P2_1/c", "share_of_atoms": 0.417, "formation_energy_eV_per_atom": -1.471, "structure_is_from": "the Materials Project"}, {"formula": "TeO2", "space_group": "P4_32_12", "share_of_atoms": 0.125, "formation_energy_eV_per_atom": -1.056, "structure_is_from": "the Materials Project"}], "energy_above_that_mixture_meV_per_atom": 9}, "measured": ["Measured at 293 K: a = 10.303 Å, b = 11.267 Å, c = 7.337 Å and β = 127.55° (Chi et al., Chemistry of Materials, 2006; COD 1101224). The relaxed volume is the same. In the measured cell, the relaxed fractional coordinates put every atom within 0.19 Å of its measured place.", "Measured: band gap 2.95 eV.", "Measured: volume 14.07 Å³/atom (293 K, diffraction).", "Measured: volume 13.95 Å³/atom (153 K, diffraction)."], "structure": {"cell": {"a": 10.382, "b": 11.29, "c": 7.301, "beta": 127.9}, "sites": [["Na", "2a", 0, 0, 0], ["Na", "2b", 0, 0.3991, 0.5], ["Mo", "2a", 0, 0.4961, 0], ["Mo", "4c", 0.227, 0.6572, 0.4795], ["Te", "2b", 0, 0.9078, 0.5], ["Te", "4c", 0.2194, 0.7454, 1.0005], ["O", "4c", 0.0274, 0.6504, 0.8388], ["O", "4c", 0.0529, 0.4028, 0.8673], ["O", "4c", 0.0629, 0.1595, 0.3244], ["O", "4c", 0.0977, 0.8863, 0.8427], ["O", "4c", 0.1622, 0.794, 0.5693], ["O", "4c", 0.1871, 0.5541, 0.6126], ["O", "4c", 0.2153, 0.5432, 0.2643], ["O", "4c", 0.2416, 0.7848, 0.2656]], "relaxed_in": "r²SCAN", "before_relaxation": {"source": "a measured one from the Crystallography Open Database", "space_group": "C2", "cell": {"a": 10.303, "b": 11.267, "c": 7.337, "beta": 127.55}, "sites": [["Na", "2a", 0, 0, 0], ["Na", "2b", 0, 0.4112, 0.5], ["Mo", "2a", 0, 0.5138, 0], ["Mo", "4c", 0.2269, 0.675, 0.4718], ["Te", "2b", 0, 0.9227, 0.5], ["Te", "4c", 0.2187, 0.7609, 0.9977], ["O", "4c", 0.0281, 0.6668, 0.8377], ["O", "4c", 0.0497, 0.4203, 0.8645], ["O", "4c", 0.0642, 0.1828, 0.3384], ["O", "4c", 0.0991, 0.9011, 0.8383], ["O", "4c", 0.1636, 0.8114, 0.5686], ["O", "4c", 0.191, 0.5715, 0.6076], ["O", "4c", 0.2184, 0.5624, 0.2601], ["O", "4c", 0.233, 0.8048, 0.2536]]}}, "notes_on_the_results": {"notes": ["DFT reaches this structure both by itself and after a learned potential has taken the relaxation's first steps. No distortion of lower symmetry was looked for, except any that an order of spins or orbitals brings, so the crystal may be unstable against one.", "Through its 6 O, Na1 shares edges with 2 Mo, and corners with 2 Na (Na–O–Na 113°) and 4 Te. Through its 6 O, Na2 shares corners with 2 Na (Na–O–Na 113°), 6 Mo and 2 Te. Through its 6 O, Mo1 shares edges with 2 Mo, and corners with 2 Na and 2 Te. Through its 6 O, Mo2 shares edges with 1 Na and 1 Mo, and corners with 2 Na and 3 Te. Through its 4 O, Te1 shares corners with 2 Na, 2 Mo and 2 Te (Te–O–Te 119°). Through its 3 O, Te2 shares corners with 2 Na, 3 Mo and 1 Te (Te–O–Te 119°).", "No moments survive from a start with parallel spins.", "The band gap is indirect, from the zone-boundary point k = (0, 0, 0.5) to a point near k = (0.39, 0, −0.02). The least direct gap lies at the zone-boundary point k = (0, 0, 0.5). Here k is in the reciprocal axes of the conventional cell."]}, "run_times": {"relaxation_and_ground_state": ["The learned potential PET-MAD, first guess at the structure, which DFT may not use (24 atoms): 13 s on 4 vCPUs (AMD EPYC).", "r²SCAN single point, 2 runs (24 atoms): 16 s (5×5×5 k-mesh) and 20 s (32 k-points, spin-polarised) on 16 vCPUs (AMD EPYC).", "r²SCAN single point, 2 runs (24 atoms, 3×3×3 k-mesh): 18 s and 40 s (spin-polarised) on 4 vCPUs (AMD EPYC).", "r²SCAN relaxation, 2 runs (24 atoms): 13 s (3×3×3 k-mesh, 6 steps) and 17 s (32 k-points, 8 steps) on 16 vCPUs (AMD EPYC).", "r²SCAN single point with band energies, 3 runs (24 atoms, 32 k-points): from 13 s (bands at 35 k-points) to 21 s (bands at 77 k-points) on 16 vCPUs (AMD EPYC), summing to 53 s.", "r²SCAN+SOC single point with band energies (24 atoms, 3×3×3 k-mesh, bands at 10 k-points): 34 s on 16 vCPUs (AMD EPYC).", "Together these used 46 vCPU-minutes."]}}